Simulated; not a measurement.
{"step": "Zn(C2H5)2F* + RuOF3* → RuO(C2H5)F3* + Zn(C2H5)F*", "face": "Ru(0001)", "about": "Part of a network of reactions for the thermal atomic layer deposition of Ru on itself. The slab was cut from the crystal at rev-vdW-DF2's lattice (a = 2.711, c = 4.276 Å), and is 6.4 Å thick, with its lowest 50% of atoms held. In rev-vdW-DF2's tests of this slab with Cl, CO and an adatom, a finer k-mesh than the energies' moved an energy of adsorption by up to 0.01 eV (0.5%), a wider cell (where the site was the same) by 0.01 eV (0.6%), and more held layers by 0.07 eV (3.3%), where the percentages are of those energies' mean size.", "method": "Plane-wave PAW DFT in our DFT code. rev-vdW-DF2 made the structures and vibrations, from starts that learned potentials proposed, and r²SCAN+rVV10, optB88-vdW and RPBE are single points on those structures. optB88-vdW is close kin to rev-vdW-DF2, so their agreement shows little, and RPBE has no dispersion, so it binds large fragments too weakly. A star marks what is adsorbed. Each fragment is alone in its cell on a clean face, where a film that grows is crowded and rough. Energies are electronic, with no zero-point energy unless they say so. The slab is Ru100, with its lowest 50 atoms held, in a cell of 1.59 nm² by 25 Å, with a dipole correction. Its k-mesh is 2×2 shifted for structures and 3×3 shifted for energies, which are extrapolated from a Gaussian smearing of 0.2 eV. Each energy had a search for lower electronic states. rev-vdW-DF2's also tested for a magnet, and the other methods have spin only where it found one. Wavenumbers are with the slab held still, so by the reduced mass the stretch of a bond to one of its atoms is too low, by up to about half where that atom is much the lighter. Reactants and products are each at their lowest found, and apart, from runs that aren't among those timed here. Atoms count as bonded within 1.22 times the sum of their covalent radii plus 0.1 Å, and hollows of different stacking aren't told apart.", "search": "The learned potential PET-MAD began 36 scans and 80 guesses with the bonds half made, and refined the lowest, which it also tried at 24 other places. Another learned potential climbed from 32 copies of the lowest tops. DFT tried 2 of the lowest paths, and a lower one may exist. Moves between sites and conformers are taken to be faster than the step. One calculator jumped between all these structures, which is the likely cause of any warning on its trajectory's energy.", "known_errors": ["Against 15 barriers of small molecules on Ru, Rh, Ir and NiAl, derived from measurements (three are those of functionals that match molecular beams, one of them RPBE), the mean absolute error was 0.41 eV (46% of the mean size) in rev-vdW-DF2, 0.50 (55%) in r²SCAN+rVV10, 0.35 (39%) in optB88-vdW and 0.16 (18%) in RPBE. On average rev-vdW-DF2 put the 7 from the gas 0.56 eV (77%) too low, the 5 splittings on the surface 0.29 eV (31%) too low and the 3 recombinations 0.28 eV (22%) too high. In rev-vdW-DF2, 29 differences between them of over 0.2 eV (0.87 on average) were 58% off, and 86% had the right sign. So rev-vdW-DF2 missed our pass mark (0.2 eV and 25%, with differences under 50% off and 85% right in sign). RPBE met it. Trends between faces are barely tested. No measured case had a halogen, a precursor or a large ligand, or was on Mo or a silicide.", "In all 26 whole reactions that were checked against tabulated enthalpies (of metal halides, carbonyls and RuO₄), all four methods put the way from the gaseous precursor to the film too far uphill, by a mean 1.6 to 1.9 eV a molecule (47% to 57% of the mean size). Their spread doesn't show this error, and how it's shared among the steps is unknown.", "A random 162 steps were searched again on PET-MAD alone, about three times as hard and from another seed. In rev-vdW-DF2 its top was over 0.1 eV lower (about 14% of a typical barrier) in 24, and that much higher in 11. Only 10 of the lower ones were converged saddles that lead to the products, and those were at most 0.5 eV lower.", "As a test of the program alone, VASP made r²SCAN+rVV10 single points on the same structures for 1099 steps of smaller fragments without spin. Its barriers differed from our DFT code's by a mean 0.004 eV (0.6% of their mean size), and by at most 0.03."], "outcome": "The top is a saddle that was converged on DFT's forces, with a negative curvature along its mode. DFT relaxations from its two sides gave the structures before and after it. Those could stop at 0.05 eV/Å, so either may be a shelf and no true minimum.", "top_above_the_reactants_eV": {"rev-vdW-DF2": 0.67, "r²SCAN+rVV10": 0.86, "optB88-vdW": 0.66, "RPBE": 0.86, "range": "0.20 eV, 26% of their mean size (0.20 eV without RPBE)"}, "reaction_energy_eV": {"rev-vdW-DF2": -0.38, "r²SCAN+rVV10": -0.09, "optB88-vdW": -0.4, "RPBE": -0.6, "range": "0.51 eV, 139% of their mean size (0.31 eV without RPBE)", "signs": "agree"}, "rates": {"about": "By transition-state theory, at kT/h over the highest in free energy of the top and the two sides, with no tunnelling, diffusion or count of equivalent paths. Where two fragments meet, a constant is per site, and is to be multiplied by both coverages. The adsorbate's atoms vibrate harmonically on a rigid slab, with imaginary modes and those under 50 cm⁻¹ raised to that, which understates the entropy of what is loosely bound.", "°C": [200, 300, 400], "forward": {"rev-vdW-DF2_zero_point_change_to_the_top_eV": -0.06, "rev-vdW-DF2_prefactor_over_the_top_at_300_°C_per_s": "2.6e+12", "log10_rate_constant_per_s": {"rev-vdW-DF2": [5.8, 7.0, 7.9], "r²SCAN+rVV10": [3.8, 5.3, 6.4], "optB88-vdW": [6.0, 7.1, 8.0], "RPBE": [3.8, 5.3, 6.4], "range": [2.2, 1.8, 1.6], "range_without_RPBE": [2.2, 1.8, 1.6]}}, "backward": {"rev-vdW-DF2_zero_point_change_to_the_top_eV": -0.07, "rev-vdW-DF2_prefactor_over_the_top_at_300_°C_per_s": "9.6e+11", "log10_rate_constant_per_s": {"rev-vdW-DF2": [1.5, 3.4, 4.7], "r²SCAN+rVV10": [2.5, 4.2, 5.4], "optB88-vdW": [1.4, 3.3, 4.6], "RPBE": [-2.9, -0.2, 1.6], "range": [5.4, 4.4, 3.8], "range_without_RPBE": [1.1, 0.9, 0.8]}}}, "in_rev-vdW-DF2": {"apart": {"Zn(C2H5)2F*": "Zn to 3 Ru; C to 1 Ru (×2); F to 1 Ru", "RuOF3*": "Ru to 2 Ru; F to 1 Ru (×2); O to 1 Ru", "RuO(C2H5)F3*": "Ru to 3 Ru; C to 1 Ru; H to 1 Ru; F to 1 Ru (×2); O to 2 Ru", "Zn(C2H5)F*": "Zn to 3 Ru; F to 1 Ru"}, "along_the_path": {"before": {"eV_against_the_top_on_the_structures_mesh": -0.2, "parting_Zn1–C9_Å": 2.05, "forming_C9–Ru17_Å": 2.67, "bonded": "Zn to 3 Ru; C to 1 Ru; F to 1 Ru (×3); Ru to 3 Ru; O to 2 Ru"}, "top": {"eV_against_the_top_on_the_structures_mesh": 0.0, "parting_Zn1–C9_Å": 2.39, "forming_C9–Ru17_Å": 2.25, "bonded": "Zn to 3 Ru; C to 1 Ru; H to 1 Ru; F to 1 Ru (×3); Ru to 3 Ru; O to 2 Ru"}, "after": {"eV_against_the_top_on_the_structures_mesh": -0.6, "parting_Zn1–C9_Å": 3.04, "forming_C9–Ru17_Å": 2.08, "bonded": "Zn to 3 Ru; C to 2 Ru; H to 1 Ru; F to 1 Ru (×3); Ru to 3 Ru; O to 3 Ru"}}, "at_the_top": {"bonds_to_the_slab_Å": {"Zn1–Ru(s)": [2.52, 2.58, 2.83], "C2–Ru(s)": [2.31], "H10–Ru(s)": [2.01], "F16–Ru(s)": [2.17], "Ru17–Ru(s)": [2.5, 2.71, 2.75], "F19–Ru(s)": [2.06], "F20–Ru(s)": [2.15], "O21–Ru(s)": [2.03, 2.08]}, "own_bonds_Å": {"Zn1–C2": 2.25, "C2–C5": 1.52, "Zn1–C9": 2.39, "C9–C12": 1.5, "Zn1–F16": 1.98, "C9–Ru17": 2.25, "Ru17–F18": 1.93, "Ru17–F19": 2.09, "Ru17–F20": 2.07, "Ru17–O21": 2.05}, "bader_charge_e": -1.71, "bader_charges_e": {"Zn1": 0.81, "C2": -0.28, "C5": 0.02, "C9": -0.3, "C12": 0.04, "F16": -0.69, "Ru17": 1.22, "F18": -0.58, "F19": -0.61, "F20": -0.63, "O21": -0.86}, "work_function_eV": {"clean": 5.29, "with_it": 5.26}, "d_band_centre_of_the_bonded_atoms_when_clean_eV": -1.46, "largest_move_of_a_slab_atom_Å": 0.14, "wavenumbers_cm-1": "433i 51 72 77 81 90 96 100 123 125 131 143 155 164 175 181 192 203 219 239 244 266 270 291 320 329 364 366 384 418 421 476 504 537 556 672 833 837 940 989 991 1004 1074 1134 1172 1250 1324 1351 1370 1382 1384 1421 1445 2471 2602 2666 2835 2860 2918 2956 2993 2994 3040", "structure_Å": "Zn1 0.00 0.00 2.09; C2 -1.67 -1.48 2.34; H3 -1.65 -2.59 2.30; H4 -0.98 -1.34 3.22; C5 -3.04 -0.96 2.76; H6 -3.09 0.14 2.82; H7 -3.36 -1.38 3.73; H8 -3.87 -1.29 2.07; C9 0.70 2.16 2.85; H10 0.46 2.16 1.74; H11 -0.14 2.17 3.54; C12 2.10 1.87 3.33; H13 2.18 0.93 3.90; H14 2.43 2.69 3.99; H15 2.81 1.81 2.49; F16 1.63 -1.10 2.21; Ru17 0.50 4.27 2.12; F18 0.74 4.52 4.01; F19 0.18 6.33 2.07; F20 -1.52 3.88 2.23; O21 2.45 4.57 1.56; Ru(s) -1.22 -1.11 0.11; Ru(s) 0.21 1.30 -0.06; Ru(s) 1.60 -1.10 0.04; Ru(s) -1.20 3.59 0.13; Ru(s) 1.63 3.57 0.00; Ru(s) 0.18 6.04 0.04; Ru(s) 2.90 5.97 0.08"}}, "notes": ["Whatever has over nine atoms other than H is in a wider cell than the rest. Each energy is taken against its own cell's clean slab.", "Past the top further bonds part, to give RuO(C2H5)F3* + ZnF* + C2H5*, so the path doesn't end at the equation's products, and any backward rate follows only from detailed balance."], "run_times": ["a search for a fragment's poses with the learned potential PET-MAD (116 atoms): 1,955 s on 16 vCPUs (Intel Xeon).", "a search for a step's saddles with the learned potential PET-MAD (121 atoms): 5,649 s on 16 vCPUs (Intel Xeon).", "rev-vdW-DF2 search for a saddle and its ends in our DFT code, with the learned potential PET-MAD choosing the steps, 2 runs (121 atoms): 1,133 to 2,421 s each on 16 vCPUs (AMD EPYC).", "rev-vdW-DF2 relaxation of a slab in our DFT code (100 atoms): 82 s on 16 vCPUs (AMD EPYC).", "rev-vdW-DF2 single point on a slab in our DFT code, with a search for lower electronic states, 3 runs (100 to 121 atoms): 47 to 1,072 s each on 16 vCPUs (AMD EPYC).", "r²SCAN+rVV10 single point on a slab in our DFT code, with a search for lower electronic states, 2 runs (100 to 121 atoms): 266 to 406 s each on 16 vCPUs (AMD EPYC).", "optB88-vdW single point on a slab in our DFT code, with a search for lower electronic states, 2 runs (100 to 121 atoms): 78 to 248 s each on 16 vCPUs (AMD EPYC, Intel Xeon).", "RPBE single point on a slab in our DFT code, with a search for lower electronic states, 2 runs (100 to 121 atoms): 54 to 119 s each on 16 vCPUs (AMD EPYC).", "searches for saddles and their ends with a learned potential, and not DFT (121 atoms): 21 s on one shared H100.", "rev-vdW-DF2 force constants of an adsorbate by finite differences in our DFT code, 4 runs (121 atoms): 1,176 to 1,584 s each on 16 vCPUs (AMD EPYC, Intel Xeon)."]}